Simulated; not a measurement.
{"formula": "Zn3BeSe4", "space_group": "I-42m", "property": "refractive index and optical absorption", "method": {"name": "r²SCAN by independent particles, moved to HSE06's gap, without excitons, local fields, phonons or spin–orbit coupling", "program": "dft", "known_error": "In our tests on 54 crystals with direct gaps over 1.2 eV, it missed the refractive index measured below the gap by 3% on average, while Abbe numbers were about a quarter too high, and absorption near the edge was often only half the measured."}, "notes": ["The onsets share the error of HSE06's gap. In our tests on 150 semiconductors to which it gave 1 to 4 eV, HSE06 missed the measured gap by 0.3 eV on average, and was up to about 1 eV too narrow in ionic ones.", "The remaining notes are on the crystal's structure and ground state.", "The gap in r²SCAN is typically 20 to 30% too narrow, by our tests."], "caution": "Some of these results are doubtful; see the notes after them.", "values": {"refractive_index_at_long_wavelengths": 2.44, "electronic_permittivity": 5.94, "refractive_index_at_589_nm": 2.57, "refractive_index_at_589_nm_by_polarisation": {"across c": 2.57, "along c": 2.56}, "birefringence_at_long_wavelengths": 0.008, "birefringence_at_589_nm": 0.011, "abbe_number": 15, "onset_of_direct_absorption_at_1_per_μm_eV": 3.02, "onset_above_band_gap_eV": 0.04, "onset_of_direct_absorption_at_10_per_μm_eV": 4.1, "direct_absorption_at_589_nm_per_μm": 0, "efficiency_of_an_ideal_solar_cell_0.5_μm_thick_by_direct_absorption_percent": 4.2}, "structure": {"cell": {"a": 5.542, "c": 11.049}, "sites": [["Zn", "2a", 0, 0, 0], ["Zn", "4d", 0, 0.5, 0.25], ["Be", "2b", 0, 0, 0.5], ["Se", "8i", 0.2342, 0.2342, 0.3815]], "relaxed_in": "r²SCAN", "starting_structure": "a calculated one from the Alexandria database"}, "ground_state": {"method": "r²SCAN", "program": "dft", "energy_above_hull_meV_per_atom": 10, "magnetic_order": "none"}, "notes_on_the_results": {"notes": ["Every transition is moved up by 0.51 eV, which makes the least direct gap 2.98 eV, as in HSE06. That is also its band gap.", "The transition across r²SCAN's least direct gap, at Γ, is allowed: its Kane energy 2|p|²/m is 9.0 eV, as a mean over polarisations (14 across c and 0.00 along c). That is summed over the 2 transitions within about 0.03 eV of the lowest. Another strong transition lies only 0.05 eV higher, and isn't counted.", "The polarisations' onsets lie close together: their spread, from where one reaches 1 per μm to where all do, is 0.05 eV.", "Up to 10 eV, the mean ε₂, smoothed, has peaks of 15 at 6.6 eV and 9.0 at 8.0 eV.", "Sunlight (AM1.5G) offers 2.0 mA/cm² above the band gap of 2.98 eV, of which a film 500 nm thick on a mirror, with no reflection at its front, absorbs 1.7. With only the radiative loss of a perfect absorber with that gap, a film's efficiency would be 4.2%.", "Spin–orbit coupling, which is left out, narrows the least direct gap by 0.14 eV, and may move the onsets by as much."]}, "run_times": {"this_property": ["HSE06 single point (8 atoms, 75 k-points): 63 s on 16 vCPUs (Intel Xeon).", "r²SCAN single point with independent-particle optics, 2 runs (8 atoms, 5×5×5 k-mesh): 9 s (1 k-point for the optics, 14 empty bands) and 55 s (33 empty bands) on 4 vCPUs (AMD EPYC).", "Together these used 21 vCPU-minutes."]}}